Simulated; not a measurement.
{"formula": "AgNi3O2F6", "space_group": "P-3m1", "property": "magnetic moments under pressure", "method": {"name": "r²SCAN+U (U = 2.4 eV on Ni), from cells of slightly less and more volume with the shape and atoms relaxed, at 0 K", "program": "dft", "known_error": "In our tests of r²SCAN on three strongly magnetic metals, the net moment's fall with pressure was within 12% of the measured one in two of them, but three times too small in YFe₂, and in 29 crystals whose d ln m/d ln V was 1 or more, another meta-GGA found no magnetic order in half, and typically differed by a factor of two in the rest."}, "notes": ["The remaining notes are on the crystal's structure and ground state.", "r²SCAN+U can choose the wrong magnetic order, or give one to a crystal that really has none."], "caution": "Some of these results are doubtful; see the notes after them.", "structure": {"cell": {"a": 5.772, "c": 5.188}, "sites": [["Ag", "1a", 0, 0, 0], ["Ni", "3f", 0.5, 0, 0.5], ["O", "2d", "1/3", "2/3", 0.3349], ["F", "6i", 0.1727, 0.8273, 0.7122]], "relaxed_in": "r²SCAN+U (U = 2.4 eV on Ni)", "starting_structure": "a calculated one, made by putting other elements into a structure from the Materials Project or the Crystallography Open Database and relaxing it with the learned potential PET-OMat"}, "values": {"log_moment_slope_with_log_volume": -0.51, "hydrostatic_bulk_modulus_GPa": 58.4}, "ground_state": {"method": "r²SCAN+U", "program": "dft", "energy_above_hull_meV_per_atom": 218, "magnetic_order": "ferrimagnetic"}, "notes_on_the_results": {"notes": ["With 2% less and more volume (steps of 0.02 in ln V), and the shape and atoms relaxed, in the same magnetic order, the pressure changes by +1.22 and −1.12 GPa, which is a bulk modulus of 58.4 GPa. Each 1% of volume changes a by 0.07% and c by 0.87%.", "The integral of the spin density's size, which is 0.45 μB per atom, changes by +1.00% when squeezed and by −1.04% when stretched, so d ln m/d ln V is −0.51. The net moment doesn't change.", "In this method a strain lowers the structure's energy, so it is mechanically unstable, and these results are for it with its symmetry kept.", "The remaining notes are on the crystal's structure and ground state.", "The crystal comes out as a metal with its U, which suits insulators: a U favours moments, and an order of charges or orbitals that would open a gap can be missed."]}, "run_times": {"this_property": ["r²SCAN+U relaxation in a fixed cell, 5 runs (12 atoms, 750 k-points, spin-polarised): from 21 s to 32 s (both of those: 3 steps) on 16 vCPUs (AMD EPYC), summing to 2.3 min."]}}